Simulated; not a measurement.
{"formula": "Sc2Se3", "space_group": "P2_1/m", "property": "lattice thermal conductivity", "of": {"temperature_K": 300}, "method": {"name": "the phonons' Boltzmann equation with three-phonon, four-phonon and isotope scattering, and wave-like tunnelling between branches, on forces from r²SCAN+rVV10", "program": "The DFT code, phono3py 4.13 and FourPhonon 1.3, with our own scripts for the force constants", "known_error": "In our test of r²SCAN near 300 K on 44 crystals that are bonded in three dimensions, it lay typically 13% above single crystals' measured values and 50% above polycrystals', and one in ten was off by a factor of 2."}, "notes": ["The conductivity is a mean over directions, for the perfect lattice as it is at 0 K, whether or not that survives to this temperature.", "The force constants were fitted to the forces in 142 randomly displaced supercells, with Born charges found by perturbation theory with r²SCAN.", "The strongest bonds set the cubic forces' share, which says little of a loosely held atom.", "The carriers' medians are weighted by the heat that each mode carries, and that of the free path needn't be the product of the other two. These medians follow whichever modes still carry the heat, so more scattering can raise them.", "The carriers' speed along a direction is only its part that way, and the figures that name no direction are of the mean.", "Branches are counted from the lowest at each wavevector.", "The phonons' mesh has 945 wavevectors, and a listed mode's share of the heat is that of all its equivalent wavevectors together. The modes nearest Γ also stand for the longer waves that the mesh misses, so their shares, and those of the lowest frequencies, depend on the mesh.", "Tunnelling between branches is in the conductivity, and is left out of the shares of the heat and of the medians.", "An element's sites are numbered in the order in which the structure lists them.", "Wavevectors q are in the reciprocal axes of the conventional cell.", "The remaining notes are on the crystal's structure and ground state.", "The gap in r²SCAN+rVV10 is typically 20 to 30% too narrow, by our tests."], "caution": "The crystal's structure or ground state is in some doubt; see the notes after the results.", "values": {"conductivity_W_per_m_K": 4.1, "conductivity_by_axis_W_per_m_K": {"a": 3.2, "b": 5.9, "c": 2.9}, "principal_conductivities_W_per_m_K": [2.6, 3.8, 5.9], "isotopically_pure_conductivity_W_per_m_K": 4.2, "conductivity_in_100_nm_grains_W_per_m_K": 2.6, "conductivity_by_axis_within_one_100_nm_grain_W_per_m_K": {"a": 1.8, "b": 4.3, "c": 1.6}, "frequency_below_which_heat_is_carried_in_100_nm_grains_cm-1": {"50%": 60, "90%": 156}, "percent_of_heat_by_the_lowest_three_branches_in_100_nm_grains": 60, "lattice_thermal_diffusivity_mm2_per_s": 2.6, "isochoric_heat_capacity_MJ_per_m3_K": 1.6, "heat_carriers": {"median_free_path_nm": 43, "median_speed_km_per_s": 2.3, "median_lifetime_ps": 16, "percent_of_heat_capacity_that_carries_half_the_heat": 1.0}, "heat_carriers_along_the_best_direction": {"median_speed_km_per_s": 1.7, "median_lifetime_ps": 10.0, "percent_of_heat_capacity_that_carries_half_the_heat": 1.8}, "heat_carriers_along_the_worst_direction": {"median_speed_km_per_s": 1.6, "median_lifetime_ps": 29, "percent_of_heat_capacity_that_carries_half_the_heat": 0.27}, "frequency_below_which_heat_is_carried_cm-1": {"50%": 43, "90%": 122}, "percent_of_heat_by_frequency_cm-1": {"0 to 25": 25, "25 to 50": 33, "50 to 75": 18, "75 to 100": 9, "100 to 125": 6, "125 to 150": 3, "150 to 175": 1, "175 to 200": 0, "200 to 225": 1, "over 225": 4}, "percent_of_heat_by_branch": {"1": 26, "2": 24, "3": 24, "4": 5, "5": 4, "6": 2, "7 to 30": 16}, "modes_that_carry_the_most_heat": [{"branch": 3, "at": "q = (1/9, 0, 0)", "equivalent_wavevectors": 2, "frequency_cm-1": 24, "speed_km_per_s": 4.1, "lifetime_ps": 91, "percent_of_heat": 2.6}, {"branch": 3, "at": "q = (0, 0, 1/7)", "equivalent_wavevectors": 2, "frequency_cm-1": 23, "speed_km_per_s": 4.7, "lifetime_ps": 72, "percent_of_heat": 2.3}, {"branch": 3, "at": "q = (0, 1/15, 0)", "equivalent_wavevectors": 2, "frequency_cm-1": 28, "speed_km_per_s": 4.8, "lifetime_ps": 51, "percent_of_heat": 2.2}, {"branch": 2, "at": "q = (1/9, 0, −1/7)", "equivalent_wavevectors": 2, "frequency_cm-1": 14, "speed_km_per_s": 2.4, "lifetime_ps": 210, "percent_of_heat": 1.9}, {"branch": 2, "at": "q = (0, 1/15, 1/7)", "equivalent_wavevectors": 4, "frequency_cm-1": 22, "speed_km_per_s": 2.9, "lifetime_ps": 72, "percent_of_heat": 1.7}, {"branch": 3, "at": "q = (1/9, 1/15, 0)", "equivalent_wavevectors": 4, "frequency_cm-1": 36, "speed_km_per_s": 4.4, "lifetime_ps": 28, "percent_of_heat": 1.6}, {"branch": 1, "at": "q = (0, 0, 1/7)", "equivalent_wavevectors": 2, "frequency_cm-1": 12, "speed_km_per_s": 2.4, "lifetime_ps": 180, "percent_of_heat": 1.6}, {"branch": 1, "at": "q = (0, 1/15, 1/7)", "equivalent_wavevectors": 4, "frequency_cm-1": 17, "speed_km_per_s": 2.3, "lifetime_ps": 99, "percent_of_heat": 1.6}], "heat_capacity_weighted_anharmonic_linewidth_percent_of_frequency": 1.5, "cubic_forces_at_classical_thermal_displacements_percent_of_harmonic": 18, "four_phonon_percent_of_heat_carrying_phonons_scattering": 5, "tunnelling_percent_of_conductivity": 3}, "structure": {"cell": {"a": 6.682, "b": 3.848, "c": 9.649, "beta": 101.9}, "sites": [["Sc", "2e", 0.1386, 0.25, 0.1449], ["Sc", "2e", 0.2685, 0.25, 0.519], ["Se", "2e", 0.5189, 0.25, 0.3305], ["Se", "2e", 0.7583, 0.25, 0.0065], ["Se", "2e", 0.9535, 0.25, 0.6562]], "relaxed_in": "r²SCAN+rVV10", "starting_structure": "a calculated one from the Alexandria database"}, "ground_state": {"method": "r²SCAN+rVV10", "program": "dft", "energy_above_hull_meV_per_atom": 40, "magnetic_order": "none"}, "notes_on_the_results": {"notes": ["The direction of the lowest principal value lies 32° from c.", "The conductivity would be 6% higher without four-phonon scattering, and 2% lower in the relaxation-time approximation.", "Our own correction for the longest sound waves, which phono3py's mesh samples poorly, gives 12% of the conductivity.", "The grains' walls are taken to scatter every phonon. The conductivity in grains includes 0.12 W/(m K) of tunnelling, which was calculated again with the walls' scattering added to the modes' widths. The values by axis within one grain include tunnelling.", "By the fitted force constants, the lowest optical mode at Γ is 64 cm⁻¹, moving the atoms mostly along b, with 65% of its kinetic energy on Se (37% on Se2 and 24% on Se1) and 35% on Sc (21% on Sc1 and 14% on Sc2); and the lowest mode of the waves that double the cell, at q = (0, 0, 1/2), is 33 cm⁻¹, moving the atoms mostly along a, with 74% of its kinetic energy on Se (30% on Se3 and 30% on Se1) and 26% on Sc (18% on Sc2). Under 40 cm⁻¹ the fit can be off by tens of cm⁻¹, and can hide a weak instability. A mode can be low because its atoms are heavy, so these shares needn't show which atom is held most loosely.", "A separate calculation of its harmonic spectrum, by frozen waves, found no imaginary mode at its own wavevectors.", "The remaining notes are on the crystal's structure and ground state.", "The crystal lies 40 meV per atom above another structure of this formula, one from the Materials Project in space group Fddd."]}, "run_times": {"this_property": ["Drawing of randomly displaced supercells: 2 s on 4 vCPUs (AMD EPYC).", "r²SCAN+rVV10 single point, 146 runs: from 6 s (30 atoms, 10 k-points) to 67 s (50 atoms, 24 k-points) on 16 vCPUs, summing to 44 min.", "r²SCAN DFPT permittivity and Born charges with their ground state (10 atoms, 96 k-points, further k-points of its own for the field's response): 49 s on 16 vCPUs (AMD EPYC).", "phono3py and FourPhonon, phonon Boltzmann transport with three-phonon scattering and randomly sampled four-phonon processes, after a fit of force constants to given forces (10 atoms, 945 three-phonon q-points): 5.5 min on 16 vCPUs (AMD EPYC).", "Together these used 13 vCPU-hours."]}}